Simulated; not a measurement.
{"formula": "La2Hf2O5S2", "space_group": "I4/mmm", "property": "phonon spectrum", "method": {"name": "harmonic phonons by finite displacements in r²SCAN", "program": "The DFT code for the forces and phonopy 4.13 for the interpolation, with our own scripts for the force constants and sums", "known_error": "In our tests of r²SCAN on insulators without moments, the highest optical frequency at Γ, without any longitudinal shift, was typically 1.3% from the measured one (91 crystals) and the entropy at 298 K 1.2% (62), with nine in ten within about 6 and 4%, but one soft polar mode was 30% too low."}, "notes": ["The force constants are from frozen waves at 4 distinct wavevectors, on a superlattice that is at least 8 Å across.", "The LO–TO splitting is from Born charges and ε∞ found by perturbation theory with r²SCAN.", "The optical frequencies at Γ are without the shift of the longitudinal modes.", "The sums over the modes are given whether or not the crystal survives to each temperature, and leave out anharmonicity and thermal expansion.", "An instability between the calculated wavevectors could be missed, as could a weak one to a uniform strain.", "The Debye temperature is that of a Debye spectrum with the same mean frequency, and can lie far from the usual one, which rests on the sound waves.", "The dispersion's lines are in the reciprocal axes of the conventional cell, and run from Γ up to the wave that doubles the primitive cell. A point with * is interpolated, which is least sure for the lowest branches, and can make a real mode imaginary. At ζ = 0 the longitudinal modes have their shift for that direction. On a superlattice under 10 Å across, a low mode with * can be off by half or more, as one was in our test of HfVGe. Here the interpolation may well make the lowest modes too soft.", "Wavevectors q are in the reciprocal axes of the conventional cell.", "The values leave out spin–orbit coupling.", "The remaining notes are on the crystal's structure and ground state.", "The gap in r²SCAN is typically 20 to 30% too narrow, by our tests."], "caution": "Some of these results are doubtful; see the notes after them.", "values": {"has_imaginary_modes": false, "highest_frequency_cm-1": 962, "optical_frequencies_at_gamma_cm-1": [49, 49, 112, 112, 120, 120, 124, 135, 198, 198, 216, 216, 221, 230, 235, 235, 266, 266, 267, 267, 269, 298, 303, 412, 485, 528, 528, 529, 529, 868], "highest_longitudinal_frequency_at_gamma_cm-1": 962, "frequencies_at_zone_boundary_cm-1": {"q = (0, 0, 1)": [27, 27, 38, 38, 60, 86, 116, 116, 117, 117, 153, 198, 198, 216, 216, 221, 235, 235, 265, 265, 268, 268, 269, 297, 298, 303, 474, 485, 528, 528, 528, 528, 962], "q = (1/2, 0, 1/2)": [83, 89, 93, 98, 105, 117, 117, 149, 170, 180, 198, 199, 199, 200, 219, 226, 226, 228, 245, 253, 328, 329, 338, 350, 358, 369, 379, 384, 507, 508, 632, 709, 848], "q = (1/2, 1/2, 0)": [105, 107, 113, 119, 120, 123, 127, 143, 150, 158, 158, 207, 213, 216, 223, 226, 235, 238, 241, 249, 250, 256, 313, 314, 334, 334, 452, 453, 539, 541, 667, 762, 852]}, "dispersion_cm-1": {"(ζ, 0, 0)": {"ζ = 0": [0, 0, 0, 49, 49, 112, 112, 120, 120, 124, 135, 198, 198, 216, 221, 230, 232, 235, 235, 266, 266, 267, 269, 298, 303, 378, 412, 485, 528, 529, 529, 627, 868], "ζ = 1/2*": [83, 89, 93, 98, 105, 117, 117, 149, 170, 179, 198, 199, 199, 201, 217, 226, 226, 232, 242, 254, 328, 329, 338, 350, 358, 369, 379, 384, 507, 508, 632, 709, 848], "ζ = 1": [27, 27, 38, 38, 60, 86, 116, 116, 117, 117, 153, 198, 198, 216, 216, 221, 235, 235, 265, 265, 268, 268, 269, 297, 298, 303, 474, 485, 528, 528, 528, 528, 962]}, "(ζ, ζ, 0)": {"ζ = 0": [0, 0, 0, 49, 49, 112, 112, 120, 120, 124, 135, 198, 198, 216, 221, 230, 232, 235, 235, 266, 266, 267, 269, 298, 303, 378, 412, 485, 528, 529, 529, 627, 868], "ζ = 1/4*": [59, 88, 94, 104, 106, 144, 144, 145, 157, 170, 180, 199, 203, 214, 216, 218, 229, 235, 237, 247, 250, 276, 309, 320, 364, 398, 403, 417, 529, 532, 611, 697, 847], "ζ = 1/2": [105, 107, 113, 119, 120, 123, 127, 143, 150, 158, 158, 207, 213, 216, 223, 226, 235, 238, 241, 249, 250, 256, 313, 314, 334, 334, 452, 453, 539, 541, 667, 762, 852]}, "(0, 0, ζ)": {"ζ = 0": [0, 0, 0, 49, 49, 112, 112, 120, 120, 124, 137, 198, 198, 216, 216, 221, 235, 235, 266, 266, 267, 267, 269, 297, 298, 303, 473, 485, 528, 528, 529, 529, 962], "ζ = 1/2*": [16, 16, 36, 45, 45, 106, 113, 113, 119, 119, 147, 198, 198, 216, 216, 221, 235, 235, 266, 266, 267, 267, 269, 297, 298, 303, 473, 485, 528, 528, 529, 529, 962], "ζ = 1": [27, 27, 38, 38, 60, 86, 116, 116, 117, 117, 153, 198, 198, 216, 216, 221, 235, 235, 265, 265, 268, 268, 269, 297, 298, 303, 474, 485, 528, 528, 528, 528, 962]}}, "density_of_states": {"bin_width_cm-1": 50, "percent_of_modes": [1, 9, 15, 12, 22, 7, 9, 5, 4, 0, 6, 1, 2, 1, 1, 0, 2, 1, 0, 0]}, "mean_frequency_cm-1": 282, "mean_frequency_by_element_cm-1": {"La": 133, "Hf": 169, "O": 407, "S": 234}, "debye_temperature_of_the_mean_frequency_K": 541, "widest_gap_cm-1": 85, "branch_groups": [{"branches": 28, "range_cm-1": [0, 485], "kinetic_energy_percent": {"O": 36, "La": 21, "S": 21, "Hf": 21}}, {"branches": 4, "range_cm-1": [507, 762], "kinetic_energy_percent": {"O": 98}}, {"branches": 1, "range_cm-1": [847, 962], "kinetic_energy_percent": {"O": 97}}], "zero_point_energy_meV_per_atom": 52.5, "vibrational_free_energy_meV_per_atom": {"50 K": 52, "100 K": 50, "200 K": 38, "298 K": 17, "600 K": -87, "1000 K": -282}, "vibrational_entropy_J_per_K_mol_atoms": {"50 K": 1.8, "100 K": 6.7, "200 K": 16.8, "298 K": 24.5, "600 K": 40.3, "1000 K": 52.6}, "isochoric_heat_capacity_J_per_K_mol_atoms": {"50 K": 4.0, "100 K": 10.7, "200 K": 17.9, "298 K": 20.9, "600 K": 23.7, "1000 K": 24.5}, "isochoric_specific_heat_at_298_K_J_per_g_K": 0.295, "mean_on_site_force_constant_N_per_m": {"La": 170, "Hf": 397, "O": 191, "S": 110}, "rms_displacement_along_one_axis_at_298_K_Å": null, "rms_displacement_along_one_axis_at_0_K_Å": null, "rms_displacement_by_axis_at_298_K_Å": null}, "structure": {"cell": {"a": 4.028, "c": 24.096}, "sites": [["La", "4e", 0, 0, 0.33], ["Hf", "4e", 0, 0, 0.0803], ["O", "2a", 0, 0, 0], ["O", "8g", 0, 0.5, 0.1019], ["S", "4e", 0, 0, 0.204]], "relaxed_in": "r²SCAN", "starting_structure": "a calculated one, made by putting other elements into a structure from the Materials Project or the Crystallography Open Database and relaxing it with the learned potential PET-OMat"}, "ground_state": {"method": "r²SCAN", "program": "dft", "energy_above_hull_meV_per_atom": 0, "magnetic_order": "none"}, "notes_on_the_results": {"notes": ["No mode is imaginary at the wavevectors that were calculated. Between them the interpolation dips to 10i cm⁻¹ in a few modes, which is probably its own error.", "The zone's boundary is listed only where a wave doubles the cell. The softest mode there has 41% of its kinetic energy on Hf and 41% on La, and moves the atoms mostly perpendicular to c.", "The displacements are unsettled and may be far off, and the sums at 50 to 200 K are less sure than the rest, since they rest on the longest waves, which the interpolation makes too soft."]}, "run_times": {"this_property": ["r²SCAN single point (11 atoms, 200 k-points): 18 s on 4 vCPUs (AMD EPYC).", "r²SCAN single point, 33 runs: from 13 s (11 atoms, 200 k-points) to 48 s (22 atoms, 100 k-points) on 16 vCPUs (AMD EPYC), summing to 18 min.", "r²SCAN DFPT permittivity and Born charges with their ground state (11 atoms, 100 k-points, further k-points of its own for the field's response): 13 s on 16 vCPUs (AMD EPYC).", "phonopy, phonon spectrum and thermal properties from given force constants (11 atoms): 6 s on 4 vCPUs (Intel Xeon).", "phonopy, phonon density of states from given force constants (11 atoms): 3 s on 4 vCPUs (Intel Xeon).", "phonopy, phonon dispersion from given force constants (11 atoms): 1 s on 4 vCPUs (Intel Xeon).", "Together these used 5.0 vCPU-hours."]}}